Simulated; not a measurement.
{"formula": "Rb2MgPaSe4", "space_group": "P2/m", "property": "orbital make-up of the electronic states", "method": {"name": "r²SCAN+rVV10, with Löwdin's projections of the states", "program": "our DFT code", "known_error": "In our tests on 61 crystals, our DFT code and VASP agreed within 0.05 eV on a centre and 1 point on a share nine times in ten, but another choice of orbitals often changes a share by 10 to 60% of itself, and typically moves a centre by 0.1 eV, or by 0.3 for an early metal's d and 0.7 for a metal's p."}, "notes": ["Our DFT code projects the states on free atoms' orbitals, made orthogonal by Löwdin's method, and our own script averages over energy, so counts and shares are approximate.", "A shell's centre is the mean energy of the middle 80% of its filled states, over all its element's atoms, and its marks are the means around their 10% and 90% points. Its count includes its share of the bonds, so a formally empty shell has one too.", "Energies are from the valence-band top, and states are counted down to −12 eV, or −17 for Rb 4p, Pa 6d and Se 4p. A shell may have gaps between its marks, so its centre is a mean and needn't be a level. Weight in a distant band can pull a mark far out, and the centre too.", "In reality the 5f states of Pa are much changed by spin–orbit coupling and by correlation, which are left out, so their figures are only a rough guide.", "The shares of the highest filled and the lowest empty state are means over any states that are degenerate with them. Those within 0.3 eV can differ, since a flatter band nearby can outweigh that state.", "The rest of the states lies in shells that aren't named, such as most elements' outer s, or in no orbital, as between the atoms. Most metals' empty p shells aren't projected on, so their neighbours' counts and shares take in part of that weight.", "The d shell of Pa is wide enough to take in part of the neighbours' states, so its weight in the filled states can be too high.", "These states are calculated without spin–orbit coupling, which would split Rb 4p and Se 4p.", "The remaining notes are on the crystal's structure and ground state.", "Few compounds of Pa have been made, so a missing competing phase is likelier than usual.", "A partly filled 5f shell has several states in r²SCAN, and a calculation can end in one that is up to 0.1 eV per atom above the lowest, with another gap and another ranking of the magnetic orders.", "r²SCAN puts the filled 5f levels of protactinium too high and the empty ones too low, so the real gap may be much wider than r²SCAN's.", "With spin–orbit coupling a gap in r²SCAN+rVV10 is usually too narrow, so it needn't be nearer the real one than the gap without.", "r²SCAN+rVV10 can choose the wrong magnetic order, or give one to a crystal that really has none."], "caution": "The crystal's structure or ground state is in some doubt; see the notes after the results.", "structure": {"cell": {"a": 7.122, "b": 4.227, "c": 8.269, "beta": 107.45}, "sites": [["Rb", "1a", 0, 0, 0], ["Rb", "1e", 0.5, 0.5, 0], ["Mg", "1f", 0, 0.5, 0.5], ["Pa", "1g", 0.5, 0, 0.5], ["Se", "2m", 0.2262, 0, 0.6892], ["Se", "2n", 0.2637, 0.5, 0.3008]], "relaxed_in": "r²SCAN+rVV10", "starting_structure": "a calculated one from the Alexandria database"}, "values": {"filled_shells": {"Rb 4p": {"electrons_per_atom": 6.0, "centre_eV": -12.04, "lower_mark_eV": -12.6, "upper_mark_eV": -11.8}, "Pa 6d": {"electrons_per_atom": 2.4, "centre_eV": null, "lower_mark_eV": null, "upper_mark_eV": -2.6}, "Pa 5f": {"electrons_per_atom": 1.8, "centre_eV": -1.02, "lower_mark_eV": -3.0, "upper_mark_eV": 0.0}, "Se 4p": {"electrons_per_atom": 4.9, "centre_eV": -2.95, "lower_mark_eV": -4.3, "upper_mark_eV": -1.9}}, "shares_within_0.3_eV_of_the_valence_band_top_percent": {"Pa 5f": 99, "Se 4p": 1, "the rest": 1}, "shares_within_0.3_eV_of_the_conduction_band_bottom_percent": {"Pa 5f": 69, "Pa 6d": 20, "Se 4p": 4, "the rest": 7}, "shares_of_the_highest_filled_state_percent": {"Pa 5f": 98, "Se 4p": 1, "the rest": 1}, "shares_of_the_lowest_empty_state_percent": {"Pa 6d": 48, "Pa 5f": 30, "Se 4p": 5, "the rest": 16}}, "ground_state": {"method": "r²SCAN+rVV10", "program": "our DFT code", "energy_above_hull_meV_per_atom": 25, "magnetic_order": "antiferromagnetic"}, "notes_on_the_results": {"notes": ["Part of Pa 6d lies far down, among the s bands, which pull its lower mark down to −13.3 eV, and can pull its centre too, which comes out at −4.94 eV, so neither is given as a value.", "The highest energy at which Rb 4p holds most of the states is −11.55 eV, and the next band begins 6.40 eV above that.", "The remaining notes are on the crystal's structure and ground state.", "The ground state's moments on protactinium are the spins alone, without the orbital moments that spin–orbit coupling brings. The real moments on protactinium, and their order, may be quite different, or they may vanish.", "The ground state's band edges weren't searched for again with spin–orbit coupling, so its gap with that may be too wide."]}, "run_times": {"this_property": ["Our DFT code, r²SCAN+rVV10 single point with density of states (32 atoms, 48 k-points, 210-point k-mesh for the density of states, spin-polarised): 8.1 min on 16 vCPUs (Intel Xeon)."]}}